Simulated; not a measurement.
{"formula": "Au3Bi", "space_group": "P6_3/mmc", "property": "optical response and colour of a metal", "method": {"name": "r²SCAN", "program": "dft", "known_error": "In our tests on 21 metals, its reflectance near 633 nm missed the measured one by 4 percentage points in the median, but by 19 to 28 in copper, TiN and AuAl₂, and in an earlier test by 38 in VN."}, "notes": ["The spectrum is that of independent particles, without local fields or spin–orbit coupling. The free electrons' damping isn't calculated, but taken as 0.1 eV. The transitions between bands are smeared by 0.1 eV, and their lifetimes, which would smooth peaks and dips, are left out.", "A reflectance is a flat surface's at normal incidence, and the colour is that of its mirror reflection in daylight. They and ε are means over polarisations. The film is free-standing and has that mean ε, and the sunlight is AM1.5G. The sphere is far smaller than the wavelength, and a value for a range is a mean over photon energy.", "r²SCAN puts the filled d bands of Au too high, so any transitions from them begin too low, in a true metal by some tenths of an eV.", "The lowest plasmon is taken as the first energy at which ε₁ rises through zero with an ε₂ under 2, or under 5 if that zero is sharp. The strongest peak of energy loss can lie far higher. Over 8 eV ε₁ often grazes zero, so the plasmon can be many eV wide, and another zero could have counted. Its energy hasn't been tested against measurement."], "values": {"unscreened_plasma_energy_of_free_electrons_eV": 5.31, "least_unscreened_plasma_energy_over_polarisations_eV": 5.24, "polarisation_of_plasmon_and_onset": "none, as they are those of the mean ε", "lowest_plasmon_eV": 11.47, "interband_onset_eV": null, "reflectance_percent": {"450 nm": 59, "550 nm": 63, "633 nm": 69, "650 nm": 68}, "permittivity_at_633_nm": {"ε1": -12, "ε2": 24}, "interband_ε2": {"0.5 eV": 68, "0.75 eV": 47, "1 eV": 56, "1.25 eV": 48, "1.5 eV": 34, "2 eV": 22, "3 eV": 15, "5 eV": 5.6}, "plasmonic_quality_−ε1/ε2_at_633_nm": 0.5, "colour_CIELAB": {"L*": 84, "a*": 1, "b*": 4, "C*": 4}, "sunlight_absorbed_by_an_opaque_piece_percent": 32, "daylight_through_a_10_nm_film_percent": 20, "width_of_hyperbolic_range_eV": 0.0, "absorption_of_a_small_sphere_in_water_um2_per_um3": {"400 to 700 nm": 14, "700 to 1350 nm": 3.4}, "mean_interband_ε2_from_800_to_2500_nm": 49}, "structure": {"cell": {"a": 6.531, "c": 4.527}, "sites": [["Au", "6h", 0.8453, 0.6906, 0.25], ["Bi", "2c", "1/3", "2/3", 0.25]], "relaxed_in": "r²SCAN", "starting_structure": "a calculated one from the Alexandria database"}, "ground_state": {"method": "r²SCAN", "program": "dft", "energy_above_hull_meV_per_atom": 80, "magnetic_order": "none"}, "notes_on_the_results": {"notes": ["The free electrons' plasma energy is 5.31 eV (5.2 across c and 5.4 along c). With the transitions between bands, the lowest plasmon lies at 11.47 eV, where the mean ε₁ rises through zero and ε₂, with the free electrons' part, is 1.3.", "The mean ε₂ of the transitions between bands is already over 1 at 0.3 eV, the lowest energy that is looked at, so no onset is given. A clear window, in which it stays under 1 just above the plasmon, is looked for only where the plasmon lies under 5 eV.", "At 633 nm, depending on the polarisation, it reflects 71% across c and 64% along c, a contrast of 7 points.", "The absorption of a small sphere of it in water has no strong, clear peak between 0.5 and 5 eV, but rises to 93 μm² per μm³ by 5 eV. The sphere's plasmon needs ε₁ near −3.5 and a small ε₂.", "From 1.74 eV to 1.84 eV, ε₁ is negative for one polarisation and positive for another. But to count as hyperbolic it has to be larger in size than ε₂ in both, and no such range is 0.05 eV wide. Within that stretch it comes nearest at 1.80 eV, where ε is −17 + 25i across c and 0.67 + 30i along c.", "The remaining notes are on the crystal's structure and ground state.", "Another structure of this formula, one from Alexandria in space group C2/m, lies 19 meV per atom below the crystal."]}, "run_times": {"this_property": ["r²SCAN single point with independent-particle optics (8 atoms, 490 k-points, 122 bands, k·p interpolation between the k-points): 34 s on 4 vCPUs (AMD EPYC)."]}}